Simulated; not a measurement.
{"formula": "HfZrS6", "space_group": "Pm", "property": "phonon spectrum", "method": {"name": "harmonic phonons by finite displacements in r²SCAN+rVV10", "program": "The DFT code for the forces and phonopy 4.13 for the interpolation, with our own scripts for the force constants and sums", "known_error": "In our tests of r²SCAN on insulators without moments, the highest optical frequency at Γ, without any longitudinal shift, was typically 1.3% from the measured one (91 crystals) and the entropy at 298 K 1.2% (62), with nine in ten within about 6 and 4%, but one soft polar mode was 30% too low."}, "notes": ["The force constants are from frozen waves at 8 distinct wavevectors, on a superlattice that is at least 7 Å across.", "The LO–TO splitting is from Born charges and ε∞ found by perturbation theory with r²SCAN.", "The optical frequencies at Γ are without the shift of the longitudinal modes.", "The sums over the modes are given whether or not the crystal survives to each temperature, and leave out anharmonicity and thermal expansion.", "An instability between the calculated wavevectors could be missed, as could a weak one to a uniform strain.", "The Debye temperature is that of a Debye spectrum with the same mean frequency, and can lie far from the usual one, which rests on the sound waves.", "The dispersion's lines are in the reciprocal axes of the conventional cell, and run from Γ up to the wave that doubles the primitive cell. A point with * is interpolated, which is least sure for the lowest branches, and can make a real mode imaginary. At ζ = 0 the longitudinal modes have their shift for that direction. On a superlattice under 10 Å across, a low mode with * can be off by half or more, as one was in our test of HfVGe.", "Wavevectors q are in the reciprocal axes of the conventional cell.", "The values leave out spin–orbit coupling.", "The remaining notes are on the crystal's structure and ground state.", "The gap in r²SCAN+rVV10 is typically 20 to 30% too narrow, by our tests."], "caution": "Some of these results are doubtful; see the notes after them.", "values": {"has_imaginary_modes": false, "highest_frequency_cm-1": 543, "optical_frequencies_at_gamma_cm-1": [78, 89, 101, 112, 118, 138, 143, 209, 224, 236, 238, 245, 256, 261, 283, 290, 318, 330, 348, 530, 536], "highest_longitudinal_frequency_at_gamma_cm-1": 537, "frequencies_at_zone_boundary_cm-1": {"q = (0, 0, 1/2)": [20, 26, 43, 72, 85, 107, 110, 119, 129, 142, 209, 225, 236, 238, 245, 255, 262, 286, 290, 318, 330, 358, 531, 537], "q = (1/2, 0, 0)": [63, 72, 75, 83, 112, 137, 144, 150, 156, 164, 205, 225, 232, 241, 250, 265, 272, 276, 302, 313, 333, 342, 537, 543], "q = (1/2, 0, 1/2)": [63, 72, 75, 79, 117, 139, 144, 150, 154, 164, 205, 225, 232, 241, 249, 265, 270, 273, 303, 313, 333, 343, 537, 543], "q = (0, 1/2, 1/2)": [82, 90, 91, 95, 114, 124, 155, 181, 226, 228, 232, 235, 248, 249, 267, 275, 289, 294, 297, 310, 314, 327, 522, 526], "q = (0, 1/2, 0)": [82, 90, 90, 94, 112, 124, 157, 181, 226, 227, 232, 236, 248, 253, 263, 275, 289, 294, 297, 310, 314, 327, 522, 526], "q = (1/2, 1/2, 0)": [94, 114, 118, 142, 143, 150, 168, 181, 225, 233, 235, 244, 255, 261, 265, 268, 270, 276, 305, 318, 328, 330, 529, 533], "q = (1/2, 1/2, 1/2)": [94, 114, 118, 140, 143, 150, 171, 182, 224, 234, 236, 242, 254, 263, 264, 267, 271, 276, 305, 318, 328, 330, 529, 533]}, "dispersion_cm-1": {"(ζ, 0, 0)": {"ζ = 0": [0, 0, 0, 78, 89, 102, 112, 118, 138, 143, 209, 224, 238, 243, 245, 259, 263, 283, 307, 318, 333, 348, 530, 536], "ζ = 1/8*": [17, 21, 40, 87, 88, 109, 118, 123, 137, 146, 209, 224, 237, 244, 245, 259, 265, 283, 307, 320, 327, 349, 531, 537], "ζ = 1/4*": [38, 40, 70, 83, 106, 121, 131, 132, 139, 154, 208, 224, 235, 243, 246, 259, 270, 282, 306, 317, 325, 349, 533, 539], "ζ = 3/8*": [55, 59, 78, 84, 112, 131, 141, 144, 151, 162, 206, 224, 233, 242, 249, 261, 273, 278, 304, 313, 330, 345, 536, 542], "ζ = 1/2": [63, 72, 75, 83, 112, 137, 144, 150, 156, 164, 205, 225, 232, 241, 250, 265, 272, 276, 302, 313, 333, 342, 537, 543]}, "(0, ζ, 0)": {"ζ = 0": [0, 0, 0, 78, 89, 101, 112, 119, 138, 143, 219, 226, 236, 238, 256, 261, 283, 290, 316, 318, 330, 348, 530, 536], "ζ = 1/8*": [24, 30, 73, 76, 99, 107, 113, 134, 144, 164, 227, 235, 240, 241, 253, 260, 280, 286, 311, 323, 328, 342, 528, 534], "ζ = 1/4*": [57, 61, 80, 96, 106, 116, 133, 156, 184, 199, 237, 241, 244, 252, 255, 259, 276, 280, 305, 323, 323, 334, 526, 531], "ζ = 3/8*": [82, 83, 83, 94, 113, 116, 150, 180, 215, 227, 232, 236, 250, 251, 257, 270, 281, 287, 300, 315, 316, 330, 523, 528], "ζ = 1/2": [82, 90, 90, 94, 112, 124, 157, 181, 226, 227, 232, 236, 248, 253, 263, 275, 289, 294, 297, 310, 314, 327, 522, 526]}, "(0, 0, ζ)": {"ζ = 0": [0, 0, 0, 78, 89, 101, 112, 118, 138, 143, 209, 224, 236, 238, 245, 256, 264, 284, 290, 318, 330, 358, 531, 537], "ζ = 1/8*": [7, 10, 16, 77, 89, 102, 112, 119, 137, 143, 209, 224, 236, 238, 245, 256, 264, 284, 290, 318, 330, 358, 531, 537], "ζ = 1/4*": [13, 18, 29, 75, 87, 104, 111, 119, 134, 143, 209, 224, 236, 238, 245, 256, 263, 285, 290, 318, 330, 358, 531, 537], "ζ = 3/8*": [18, 24, 39, 73, 86, 106, 110, 119, 131, 143, 209, 225, 236, 238, 245, 255, 262, 286, 290, 318, 330, 357, 531, 537], "ζ = 1/2": [20, 26, 43, 72, 85, 107, 110, 119, 129, 142, 209, 225, 236, 238, 245, 255, 262, 286, 290, 318, 330, 358, 531, 537]}}, "density_of_states": {"bin_width_cm-1": 40, "percent_of_modes": [1, 5, 14, 12, 5, 14, 21, 12, 8, 0, 0, 0, 0, 8]}, "mean_frequency_cm-1": 235, "mean_frequency_by_element_cm-1": {"Hf": 130, "Zr": 194, "S": 260}, "debye_temperature_of_the_mean_frequency_K": 452, "widest_gap_cm-1": 164, "branch_groups": [{"branches": 22, "range_cm-1": [0, 358], "kinetic_energy_percent": {"S": 73, "Hf": 14, "Zr": 14}}, {"branches": 2, "range_cm-1": [522, 543], "kinetic_energy_percent": {"S": 99}}], "zero_point_energy_meV_per_atom": 43.8, "vibrational_free_energy_meV_per_atom": {"50 K": 43, "100 K": 41, "200 K": 27, "298 K": 4, "600 K": -108, "1000 K": -316}, "vibrational_entropy_J_per_K_mol_atoms": {"50 K": 2.2, "100 K": 7.6, "200 K": 18.6, "298 K": 26.9, "600 K": 43.2, "1000 K": 55.7}, "isochoric_heat_capacity_J_per_K_mol_atoms": {"50 K": 4.6, "100 K": 11.8, "200 K": 19.4, "298 K": 22.0, "600 K": 24.1, "1000 K": 24.6}, "isochoric_specific_heat_at_298_K_J_per_g_K": 0.381, "mean_on_site_force_constant_N_per_m": {"Hf": 233, "Zr": 246, "S": 155}, "rms_displacement_along_one_axis_at_298_K_Å": {"Hf": 0.078, "Zr": 0.078, "S": 0.095}, "rms_displacement_along_one_axis_at_0_K_Å": {"Hf": 0.031, "Zr": 0.036, "S": 0.051}, "rms_displacement_by_axis_at_298_K_Å": {"Hf": {"a": 0.084, "b": 0.065, "c": 0.084}, "Zr": {"a": 0.081, "b": 0.065, "c": 0.085}, "S": {"a": 0.092, "b": 0.094, "c": 0.1}}}, "structure": {"cell": {"a": 5.125, "b": 3.616, "c": 9.001, "beta": 97.41}, "sites": [["Hf", "1a", 0, 0, 0], ["Zr", "1b", 0.4303, 0.5, 0.6905], ["S", "1a", 0.1865, 0, 0.516], ["S", "1a", 0.478, 0, 0.9007], ["S", "1a", 0.5898, 0, 0.5132], ["S", "1b", 0.2441, 0.5, 0.1722], ["S", "1b", 0.839, 0.5, 0.175], ["S", "1b", 0.9532, 0.5, 0.7931]], "relaxed_in": "r²SCAN+rVV10", "starting_structure": "a calculated one from the Materials Project"}, "ground_state": {"method": "r²SCAN+rVV10", "program": "dft", "energy_above_hull_meV_per_atom": 0, "magnetic_order": "none"}, "notes_on_the_results": {"notes": ["The zone's boundary is listed only where a wave doubles the cell. The softest mode there has 42% of its kinetic energy on Hf, 39% on S and 20% on Zr, and moves the atoms mostly along a.", "The displacements are rough, since they rest on long waves that slide layers, chains or molecules past one another."]}, "run_times": {"this_property": ["r²SCAN+rVV10 single point, 33 runs (8 atoms, 144 k-points): 23 to 41 s each on 4 vCPUs (AMD EPYC), summing to 17 min.", "r²SCAN+rVV10 single point, 96 runs (16 atoms, 72 k-points): 9 to 25 s each on 16 vCPUs (AMD EPYC), summing to 25 min.", "r²SCAN DFPT permittivity and Born charges with their ground state (8 atoms, 150 k-points, further k-points of its own for the field's response): 42 s on 16 vCPUs (AMD EPYC).", "phonopy, phonon spectrum and thermal properties from given force constants (8 atoms): 5 s on 4 vCPUs (AMD EPYC).", "phonopy, phonon density of states from given force constants (8 atoms): 3 s on 4 vCPUs (AMD EPYC).", "phonopy, phonon dispersion from given force constants (8 atoms): 3 s on 4 vCPUs (AMD EPYC).", "Together these used 7.9 vCPU-hours."]}}